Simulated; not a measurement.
{"formula": "Y3Al5O12", "space_group": "Ia-3d", "property": "the optical frequencies, with the atoms that move in each", "method": {"name": "lattice dynamics at Γ, starting from the crystal as relaxed in revTPSS", "program": "VASP 6.6.1", "run_in": "revTPSS", "as_run": ["VASP calculated the vibrations at Γ from displacements in revTPSS, for the relaxed crystal."], "in_general": "The harmonic frequencies at the zone centre of the primitive cell are calculated in the ground state's own method and magnetic order, for a metal or an insulator. They leave out the longitudinal shift, anharmonicity and the rest of the zone, so they can't show that a crystal is stable. Against 15 or more crystals' measurements, r²SCAN's and HSE06's highest frequency was typically 2 or 3% off, more if soft. Our DFT code gives the force constants, or VASP the forces on displaced atoms, from which our own scripts take them. The scripts impose the crystal's symmetry and the acoustic sum rule, and find the modes."}, "notes": ["VASP calculated the vibrations at Γ from displacements in revTPSS, for the relaxed crystal."], "values": {"lowest_optical_vibration_at_Γ_in_cm⁻¹": 118, "highest_vibration_at_Γ_without_the_longitudinal_shift_in_cm⁻¹": 844}, "structure": {"cell": {"a": 12.044}, "sites": [["Y", "24c", 0.125, 0, 0.25], ["Al", "16a", 0, 0, 0], ["Al", "24d", 0.375, 0, 0.25], ["O", "96h", 0.0306, 0.0509, 0.6489]], "relaxed_in": "revTPSS", "starting_structure": "a measured one from the Crystallography Open Database"}, "notes_on_the_results": {"notes": ["Optical vibrations at Γ in cm⁻¹, each with the element that has the largest share of its kinetic energy: 118 (×3, 81% Y), 130 (×3, 87% Y), 138 (×3, 93% Y), 140 (×3, 92% Y), 145 (×3, 91% Y), 156 (×2, 67% Y), 158 (×3, 61% Y), 163 (49% Y), 170 (75% Y), 170 (×3, 37% Al), 182 (×3, 69% Y), 210 (×3, 77% Y), 211 (×2, 63% Y), 213 (×3, 39% Al), 214 (×3, 47% Y), 215 (×3, 45% Al), 234 (×3, 49% O), 251 (×2, 40% Al), 251 (×3, 61% O), 254 (60% O), 254 (×3, 40% O), 268 (×3, 66% Al), 274 (×3, 47% O), 282 (×3, 61% O), 284 (×3, 82% O), 295 (×3, 92% O), 301 (×3, 72% O), 305 (×2, 100% O), 308 (56% O), 317 (×3, 47% Al), 321 (×3, 55% O), 324 (85% O), 327 (×2, 55% Al), 329 (×2, 75% O), 345 (×3, 66% O), 353 (×3, 84% O), 355 (×2, 88% O), 357 (×3, 54% O), 359 (×3, 69% O), 360 (100% O), 368 (×3, 77% O), 374 (×3, 93% O), 376 (×3, 70% O), 379 (×3, 68% O), 379 (86% O), 387 (×2, 82% O), 388 (56% Al), 395 (×3, 93% O), 399 (×3, 82% O), 414 (62% O), 422 (×3, 54% O), 424 (×3, 70% O), 424 (×3, 65% O), 426 (×2, 50% Al), 430 (×2, 68% O), 431 (70% O), 435 (×3, 92% O), 441 (×3, 68% Al), 455 (×3, 67% O), 455 (×3, 93% O), 457 (82% Al), 460 (×3, 66% Al), 495 (×3, 91% O), 499 (×3, 55% Al), 499 (69% O), 504 (×2, 90% O), 509 (×2, 81% O), 514 (×2, 81% O), 520 (×3, 93% O), 525 (×3, 96% O), 540 (100% O), 548 (×3, 61% O), 549 (×3, 71% O), 561 (×3, 72% O), 575 (×3, 83% O), 590 (×2, 75% O), 628 (71% O), 671 (×3, 66% O), 683 (×3, 66% O), 683 (×3, 65% O), 688 (×3, 73% O), 696 (×2, 100% O), 710 (×3, 60% O), 710 (×3, 92% O), 712 (×3, 66% O), 734 (×3, 70% O), 736 (×2, 80% O), 740 (99% O), 743 (×2, 63% O), 744 (×2, 54% O), 763 (100% O), 765 (×3, 82% O), 773 (×3, 65% O), 774 (×3, 78% O), 827 (68% O), 838 (×3, 67% O), 844 (59% O). In a polar crystal these are the transverse frequencies.", "Each element's frequency in cm⁻¹, if one of its atoms moved in every primitive cell, all in step, with the other atoms held, as a root mean square over sites and directions: Y 213, Al 479 and O 504. The root mean square of all the frequencies at Γ, with the three acoustic ones as zero, is 465 cm⁻¹."]}, "run_times": {"this_calculation": ["VASP, revTPSS forces in one displaced cell for Γ phonons, 11 runs (80 atoms, 3×3×3 k-mesh): 23 to 50 min each on 16 vCPUs, summing to 6.7 h."]}}